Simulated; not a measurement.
{"formula": "BaGa(BO3)F2", "space_group": "P6_3/m", "property": "point defect", "of": {"defect": "K on Ba's site"}, "method": {"name": "r²SCAN supercell at one k-point, searched from several starting structures in PBEsol, corrected for its size, and set against HSE06's band edges", "program": "VASP 6.6.1, with our DFT code for the band edges and the permittivity, and pydefect 0.10.1 for the correction", "known_error": "Twenty-four acceptors' levels were 0.26 eV from measured ones on average, and mostly too deep, and localised holes were up to 0.8 eV too deep; formation energies were 0.5 eV off for Schottky and Frenkel pairs, nearly all in halides, and a like calculation of neutral oxygen vacancies was 0.8 eV off."}, "notes": ["Charges from +1 to −1 were calculated, in a supercell of 64 atoms whose images lie 9.6 Å apart. There, at one mean-value k-point, away from Γ, VASP relaxed six defect structures with PBEsol, and then, with r²SCAN, the best at each charge that the defect held. A relaxation stops, often at its first step in the second functional, once it is predicted to gain under 4 meV more in the first or 8 meV in the second, and that gain is counted. One that runs out of steps may have up to 50 meV left. The size correction (after Kumagai and Oba) uses a static permittivity of 9.4 to 10.1 by axis.", "The remaining notes are on the crystal's structure and ground state.", "The gap in r²SCAN is typically 20 to 30% too narrow, by our tests."], "caution": "Some of these results are doubtful; see the notes after them.", "values": {"host_band_gap_eV": 7.21, "stable_charges": [0, -1], "further_charges_may_be_stable": true, "transition_levels": [{"charges": "0/-1", "above_valence_band_eV": 1.54, "below_conduction_band_eV": 5.67, "kind": "hole localised at the defect"}], "formation_energy_with_fermi_level_at_valence_band_top_eV": {"0": 1.93, "-1": 3.47}, "formation_energy_with_fermi_level_in_mid_gap_eV": -0.13, "growth_for_these_energies": {"favours_the_defect": "most", "chemical_potentials_from_elements_at_0_K_eV": {"K": -3.26, "Ba": -6.94}, "in_equilibrium_with": ["O₂ gas at 1000 K and 1 bar", "solid Ga₂O₃ from the Materials Project", "solid K₅B₁₉O₃₁ from the Materials Project", "solid K₂GaF₅ (structure by analogy)", "solid Ga₆(BO₃)₅F₃ (structure by analogy)"]}, "unpaired_electrons": {"0": 1, "-1": 0}, "capture_of_a_carrier": {"charge_before": 0, "captures": "electron", "zero_phonon_line_eV": 5.67, "relaxation_energy_eV": 1.51, "mean_phonon_energy_meV": 80, "huang_rhys_factor": 18.9, "classical_barrier_to_nonradiative_capture_eV": 2.86, "emission_peak_if_radiative_eV": 4.16, "emission_width_at_300_K_eV": 0.86}}, "structure": {"cell": {"a": 4.894, "c": 9.579}, "sites": [["Ba", "2b", 0, 0, 0], ["Ga", "2c", "1/3", "2/3", 0.25], ["B", "2d", "2/3", "1/3", 0.25], ["O", "6h", 0.3753, 0.0652, 0.25], ["F", "4f", "1/3", "2/3", 0.0457]], "relaxed_in": "r²SCAN", "starting_structure": "a measured one from the Crystallography Open Database"}, "ground_state": {"method": "r²SCAN", "program": "our DFT code", "energy_above_hull_meV_per_atom": 0, "magnetic_order": "none"}, "notes_on_the_results": {"notes": ["Aligned by the mean electrostatic potential, HSE06's valence-band top lies 0.86 eV below r²SCAN's, and its conduction-band bottom 0.37 eV above r²SCAN's, whose gap is 5.98 eV with the supercell's settings. Unless it is said below, a deep level stays put while those edges move, so its depth changes by that edge's shift.", "At the level (0/−1) the hole is localised on a single O (one with 1 B, 1 Ba, 1 Ga and 1 K neighbours). Its energy is taken from the orbital that it empties, in the distorted cell with that orbital filled, since r²SCAN would spread it out, and moves with the valence-band top from r²SCAN to HSE06. It isn't known whether the defect can turn positive, since no starting structure put a second hole into the first one's distortion.", "At a charge of −1, it has 6 F at 2.94 Å and 6 O at 2.99 Å, where Ba had 6 F at 2.86 Å and 6 O at 2.94 Å. At a charge of 0 the defect has the localised hole. 69% of its orbital is on one O, with 10% on another O and 7% on one F nearby. The first O's bond to B, of 1.36 Å, lengthens by 0.05 Å, its bond to Ga, of 1.85 Å, lengthens by 0.13 Å, its bond to Ba, of 2.90 Å, hardly changes, and its bond to K, of 2.99 Å, lengthens by 0.33 Å. The O moves 0.23 Å relative to those neighbours.", "At a charge of 0 the defect can capture an electron from the conduction-band bottom, which frees 5.67 eV. The atoms then move, by 3.2 amu^½ Å in mass-weighted distance, and give 1.51 eV to phonons, so the emission peaks at 4.16 eV. Of that relaxation, 0.48 eV is the correction for the cell's size, mostly for the ions' polarisation beyond it. The motion and its forces are only those within the cell. By the forces that set off that motion, the phonons' mean energy is 80 meV, and so the Huang–Rhys factor is 19. That makes the band 0.82 eV wide at half its height in the cold, and 0.86 eV at 300 K. The two states' parabolas cross 2.9 eV up, which is the classical barrier to capture without light. Any error in HSE06's gap passes into these energies. Stiff modes rule the phonons' mean energy, so the Huang–Rhys factor is a lower bound. The electron is taken from its band's edge, though by this method it first traps itself in this crystal, by 0.61 eV, which would lower the zero-phonon line by as much. In our tests in GaN, this method's emission peaks were 0.15 to 0.9 eV too low.", "By this method a hole also traps itself in the perfect crystal, by 1.03 eV, so no more than the rest of its depth binds it to the defect.", "F₂ and O₂ are taken as no richer than at 1000 K and 1 bar, and all else is at 0 K. With the Fermi level less than 3.74 eV below the conduction-band bottom its energy is below zero, so it would form until it had pushed the Fermi level back.", "Only the nearest neighbours are listed, so longer bonds may be left out. HSE06 often makes so wide a gap too narrow, by a few tenths of an eV or, in the widest, by over 2 eV, so levels may lie further from one edge or both than is given, and one just inside the true gap may be missed. The edges' error also passes into the formation energies of charged states, and of those with a shallow or localised carrier."]}, "run_times": {"this_property": ["Our DFT code, r²SCAN single point (16 atoms, 75 k-points): 12 s on 4 vCPUs (AMD EPYC).", "Our DFT code, HSE06 single point with band energies (16 atoms, 32 k-points, bands at 1 k-point): 29 s on 16 vCPUs (AMD EPYC).", "Our DFT code, r²SCAN single point with band energies (16 atoms, 108 k-points, bands at 4 k-points): 19 s on 4 vCPUs (Intel Xeon).", "Our DFT code, r²SCAN DFPT Γ-point phonons, permittivity and Born charges with their ground state (16 atoms, 75 k-points, further k-points of its own for the field's response): 20 s on 16 vCPUs (AMD EPYC).", "pydefect, finite-size charge corrections, 12 runs: 2 to 4 s each on 4 vCPUs, summing to 31 s.", "Its runs, timed or not, include those on the perfect crystal, and any on an element, but not those behind its hull of competing phases."]}}